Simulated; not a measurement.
{"formula": "YAu2Sn2", "space_group": "P2_1/m", "property": "relaxed structure and formation energy", "method": {"name": "r²SCAN", "program": "dft", "known_error": "On alloys and other crystals with few anions or none in our tests, it missed measured formation enthalpies by 0.05 eV per atom and volumes by 1.5% on average. Its competing phases and elements may have used any of our builds. Put on one zero, their energies agreed within 0.13 meV per atom in nine of ten, but about one magnetic run in fifty ended in another state."}, "notes": ["DFT took every step of the relaxation. No distortion of lower symmetry was looked for, except any that an order of spins or orbitals brings, so the crystal may be unstable against one.", "The values with spin–orbit coupling rest on a further run, with no atom moved. All the others leave it out.", "The hull is built from a list of measured and predicted phases of these elements, in the same method. Most of those were relaxed by a learned potential and then loosely by DFT, which in a few left the potential's cell as it was.", "In our tests the cohesive energies of 22 transition metals missed by 0.4 eV per atom on average, and a compound carries its elements' errors in proportion.", "The states at the Fermi level are averaged over about 0.1 eV.", "A label such as Au1 counts that element's sites, in the structure's order.", "The formation energy is relative to hcp Y (ferromagnetic in r²SCAN, unlike the real metal; the moments lower that metal by about 40 meV per Y atom), fcc Au and grey Sn.", "r²SCAN puts grey tin, the reference for Sn, about 0.1 eV per atom too far below white tin, the metal (against the real difference in Mehl et al., arXiv:2010.07168). So a metal's formation energy can be about 0.1 eV too high for each Sn atom, as our fit to measured intermetallics also finds, with a wide scatter. That changes its energy above the hull only where elemental Sn is a competing phase."], "caution": "Some of these results are doubtful; see the notes after them.", "values": {"formation_energy_eV_per_atom": -0.517, "energy_above_hull_meV_per_atom": 113, "cohesive_energy_eV_per_atom": 4.01, "band_gap_eV": 0.0, "states_at_fermi_level_per_eV_per_atom": 0.28, "unenhanced_sommerfeld_coefficient_mJ_per_K2_per_mol_of_atoms": 0.67, "density_g_per_cm3": 9.86, "volume_Å3_per_atom": 24.25, "magnetic_order": "none", "formation_energy_with_spin_orbit_eV_per_atom": -0.527, "band_gap_with_spin_orbit_eV": 0.0, "states_at_fermi_level_with_spin_orbit_per_eV_per_atom": 0.29, "dimensions_of_bonding": 3, "is_polar": false, "nearest_neighbours_Å": {"Au–Sn": 2.73, "Y–Au": 2.94}, "neighbours": {"Y": "6 Au at 2.94 to 3.21 Å and 5 Sn (2 at 3.26, 2 at 3.35 and 1 at 3.57 Å) [1 more Sn at 3.82 Å]", "Au1": "4 Sn (2 at 2.81 and 2 at 2.98 Å), 4 Y (1 at 2.94, 1 at 3.17 and 2 at 3.21 Å) and 4 Au (2 at 3.15 and 2 at 3.45 Å)", "Au2": "5 Sn (4 at 2.73 to 2.85 and 1 at 3.44 Å) and 2 Y at 2.99 Å", "Sn1": "4 Au (1 at 2.73, 2 at 2.85 and 1 at 3.44 Å), 4 Sn (2 at 3.14 and 2 at 3.51 Å) and 1 Y at 3.57 Å", "Sn2": "5 Au (1 at 2.76, 2 at 2.81 and 2 at 2.98 Å) and 4 Y (2 at 3.26 and 2 at 3.35 Å) [1 more Y at 3.82 Å]"}, "lowest_mixture_of_other_formulas": [{"formula": "YAuSn", "space_group": "F-43m", "share_of_atoms": 0.6, "formation_energy_eV_per_atom": -0.963, "structure_is_by_analogy": true}, {"formula": "AuSn", "space_group": "P6_3/mmc", "share_of_atoms": 0.4, "formation_energy_eV_per_atom": -0.13, "structure_is_from": "the Materials Project"}], "energy_above_that_mixture_meV_per_atom": 113}, "structure": {"cell": {"a": 4.668, "b": 4.618, "c": 11.551, "beta": 103.17}, "sites": [["Y", "2e", 0.1544, 0.25, 0.3138], ["Au", "2e", 0.7208, 0.25, 0.4883], ["Au", "2e", 0.7922, 0.25, 0.8445], ["Sn", "2e", 0.2908, 0.25, 0.0218], ["Sn", "2e", 0.3134, 0.25, 0.653]], "relaxed_in": "r²SCAN", "before_relaxation": {"source": "a calculated one from the Alexandria database", "space_group": "P2_1/m", "cell": {"a": 4.666, "b": 4.688, "c": 11.474, "beta": 100.28}, "sites": [["Y", "2e", 0.1747, 0.25, 0.3217], ["Au", "2e", 0.7313, 0.25, 0.4875], ["Au", "2e", 0.8213, 0.25, 0.8404], ["Sn", "2e", 0.2904, 0.25, 0.027], ["Sn", "2e", 0.3073, 0.25, 0.6644]]}}, "notes_on_the_results": {"notes": ["Started from a learned potential's guess instead, DFT relaxes the crystal into another form, which isn't clearly lower.", "The YAuSn in the mixture lies 51 meV per atom below a measured form, which is in space group P6_3mc (COD 1510305).", "Another structure of this formula, one built by analogy with a form of YAu₂Si₂, in space group I4/mmm, lies 117 meV per atom above the crystal.", "No lower state came from starting with parallel spins."]}, "run_times": {"relaxation_and_ground_state": ["The learned potential PET-MAD, first guess at the structure, which DFT may not use (10 atoms): 8 s on 4 vCPUs (AMD EPYC).", "r²SCAN single point, 4 runs (10 atoms): from 13 s (140 k-points, light settings) to 16 s (40 k-points, spin-polarised) on 4 vCPUs (Intel Xeon), summing to 59 s.", "r²SCAN single point, 5 runs (10 atoms): from 7 s (140 k-points, spin-polarised, light settings) to 14 s (396 k-points) on 16 vCPUs, summing to 45 s.", "r²SCAN relaxation, 6 runs (10 atoms): from 10 s (60 k-points, 8 steps) to 24 s (168 k-points, 5 steps) on 16 vCPUs (Intel Xeon), summing to 1.9 min.", "r²SCAN single point with band energies (10 atoms, 210 k-points, bands at 270 k-points): 17 s on 16 vCPUs (Intel Xeon).", "r²SCAN single point with density of states (10 atoms, 105 k-points, 840-point k-mesh for the density of states): 17 s on 16 vCPUs (Intel Xeon).", "r²SCAN+SOC single point with density of states (10 atoms, 105 k-points, 840-point k-mesh for the density of states): 56 s on 16 vCPUs (Intel Xeon).", "Together these used 71 vCPU-minutes."]}}